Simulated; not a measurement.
{"formula": "LaTe", "space_group": "Fm-3m", "property": "relaxed structure and ground state", "method": {"name": "BEEF-vdW", "program": "VASP 6.6.1", "in_general": "The crystal is relaxed with density functional theory in VASP, a plane-wave PAW code, using BEEF-vdW, a nonlocal van der Waals functional that was trained on molecules, solids and surfaces, with spin. DFT starts from a learned potential's guess (PET-MAD or PET-OMat) where that lies near the starting structure, and from the starting structure too where the guess goes far. A few collinear magnetic orders are tried wherever a moment survives, and the relaxation keeps the starting symmetry unless such an order lowers it. All this is at 0 K, for perfectly ordered crystals, without zero-point energy, spin–orbit coupling or a Hubbard U. VASP gives the energies, forces and stresses, and our own optimiser moves the atoms and the cell, with the stress corrected for the finite cutoff."}, "values": {"volume_Å3_per_atom": 34.68, "density_g_per_cm3": 6.38, "formation_energy_eV_per_atom": -1.566, "band_gap_eV": 0.0, "magnetic_order": "none"}, "structure": {"cell": {"a": 6.522}, "sites": [["La", "4a", 0, 0, 0], ["Te", "4b", 0.5, 0.5, 0.5]], "relaxed_in": "BEEF-vdW", "starting_structure": "a measured one from the Crystallography Open Database", "before_relaxation": {"space_group": "Fm-3m", "cell": {"a": 6.436}, "sites": [["La", "4a", 0, 0, 0], ["Te", "4b", 0.5, 0.5, 0.5]]}}, "measured": ["Measured at an unlisted temperature: a = 6.436 Å (Ramsey et al., Inorganic Chemistry 4, 1154, 1965; COD 4344351). The relaxed volume is 4.1% larger."], "notes_on_the_results": {"notes": ["Relaxed LaTe: space group Fm-3m, 2 atoms in the primitive cell, 34.68 Å³ per atom, 6.38 g/cm³", "Neighbours: La has 6 Te at 3.26 Å [LaTe₆ octahedron]. Te has 6 La at 3.26 Å.", "Formation energy: −1.566 eV per atom, from double hcp La (space group P6_3/mmc) and trigonal Te (space group P3_121).", "Magnetism: no moments. No lower state came from starting with parallel spins.", "Band gap (BEEF-vdW): none, so it is a metal. The density of states at the Fermi level, averaged over about 0.1 eV, is 0.87 per eV per atom."]}, "run_times": {"this_calculation": ["VASP, BEEF-vdW single point, 3 runs (2 atoms, light settings): from 11 s (8×8×8 k-mesh) to 21 s (8×8×8 k-mesh, spin-polarised) on 16 vCPUs (AMD EPYC), summing to 52 s.", "The learned potential PET-OMat, finite-difference Hessian to precondition DFT's relaxation, 2 runs (2 atoms): 13 to 17 s each on 4 vCPUs (AMD EPYC).", "VASP, BEEF-vdW relaxation, 2 runs (2 atoms, 3 steps): 48 s (12×12×12 k-mesh) and 56 s (9×9×9 k-mesh) on 16 vCPUs (AMD EPYC).", "VASP, BEEF-vdW single point with band energies (2 atoms, 9×9×9 k-mesh, bands at 72 k-points): 25 s on 16 vCPUs (Intel Xeon).", "Together these used 50 vCPU-minutes."]}}